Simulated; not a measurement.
{"formula": "Sr2Zn7In", "space_group": "P-4m2", "property": "orbital make-up of the electronic states", "method": {"name": "r²SCAN, with Löwdin's projections of the states", "program": "our DFT code", "known_error": "In our tests on 61 crystals, our DFT code and VASP agreed within 0.05 eV on a centre and 1 point on a share nine times in ten, but another choice of orbitals often changes a share by 10 to 60% of itself, and typically moves a centre by 0.1 eV, or by 0.3 for an early metal's d and 0.7 for a metal's p."}, "notes": ["Our DFT code projects the states on free atoms' orbitals, made orthogonal by Löwdin's method, and our own script averages over energy, so counts and shares are approximate.", "A shell's centre is the mean energy of the middle 80% of its filled states, over all its element's atoms, and its marks are the means around their 10% and 90% points. Its count includes its share of the bonds, so a formally empty shell has one too.", "In our tests against measurement (in arXiv:1505.05245 and arXiv:2007.11150), r²SCAN put the d states of Zn and Cd 1.6 to 3.2 eV too high.", "Energies are from the Fermi level, and states are counted down to −17 eV. A shell may have gaps between its marks, so its centre is a mean and needn't be a level. Weight in a distant band can pull a mark far out, and the centre too.", "Densities of states are of both spins, and are converged to about 5%, except beside narrow peaks and in dips. Those at the Fermi level are averaged over about 0.1 eV, so beside a steep edge they take in its tail.", "The empty d shell of Sr is projected on for the shares, and not for the counts.", "The d shell of Sr is wide enough to take in part of the neighbours' states, so its weight at the Fermi level can be too high.", "These states are calculated without spin–orbit coupling, which would split In 5p."], "caution": "Some of these results are doubtful; see the notes after them.", "values": {"filled_shells": {"Zn 3d": {"electrons_per_atom": 10.0, "centre_eV": -7.38, "lower_mark_eV": -7.8, "upper_mark_eV": -6.9}, "In 5s": {"electrons_per_atom": 1.6, "centre_eV": -5.58, "lower_mark_eV": -8.4, "upper_mark_eV": -2.1}, "In 5p": {"electrons_per_atom": 3.4, "centre_eV": -2.47, "lower_mark_eV": -6.4, "upper_mark_eV": -0.4}}, "states_at_the_fermi_level_per_eV_per_atom": 0.44, "mean_states_per_eV_per_atom_in_ranges_from_the_fermi_level": {"−1.5 to 0 eV": 0.42, "−0.3 to 0 eV": 0.48, "0 to 0.3 eV": 0.43, "0 to 1.5 eV": 0.35}, "shares_at_the_fermi_level_percent": {"Sr 4d": 37, "In 5p": 12, "Zn 3d": 1, "In 5s": 1, "the rest": 48}, "states_at_the_fermi_level_per_eV_per_atom_of_its_element": {"Sr 4d": 0.83, "Zn 3d": 0.008, "In 5s": 0.048, "In 5p": 0.54}}, "structure": {"cell": {"a": 4.368, "c": 10.951}, "sites": [["Sr", "2g", 0, 0.5, 0.241], ["Zn", "1a", 0, 0, 0], ["Zn", "1b", 0.5, 0.5, 0], ["Zn", "1c", 0.5, 0.5, 0.5], ["Zn", "2g", 0, 0.5, 0.645], ["Zn", "2g", 0, 0.5, 0.878], ["In", "1d", 0, 0, 0.5]], "relaxed_in": "r²SCAN", "starting_structure": "a calculated one from the Alexandria database"}, "ground_state": {"method": "r²SCAN", "program": "our DFT code", "energy_above_hull_meV_per_atom": 43, "magnetic_order": "none"}, "notes_on_the_results": {"notes": ["Within 1.5 eV of the Fermi level the density of states, per eV and atom and averaged over about 0.1 eV, is highest (0.55) at −0.40 eV. It stays above half of that from −2.08 to +1.38 eV, which reaches beyond those 1.5 eV. Within 1.5 eV of the Fermi level it is lowest (0.24) at the upper end of that range.", "The rest of the states lies in shells that aren't named, such as most elements' outer s, or in no orbital, as between the atoms. At the Fermi level it is so large that the named shells are a poor description. Most metals' empty p shells aren't projected on, so their neighbours' counts and shares take in part of that weight."]}, "run_times": {"this_property": ["Our DFT code, r²SCAN single point with density of states, 2 runs (10 atoms, 256 k-points, 1,350-point k-mesh for the density of states): 27 to 29 s each on 16 vCPUs (AMD EPYC).", "Of these, the runs added for the analysis of the shells (methods run: r²SCAN) used 7.2 vCPU-minutes.", "Of these, the runs added for the analysis of the Fermi level (methods run: r²SCAN) used 7.7 vCPU-minutes.", "A calculation may also rest on runs that weren't added for it."]}}